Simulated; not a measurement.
{"formula": "Na3Y2PuTe6", "space_group": "C2/m", "property": "effective masses", "method": {"name": "r²SCAN+rVV10 without spin–orbit coupling or phonons, as the bare bands' conductivity masses, averaged over each edge's carriers at 300 K", "program": "The DFT code and BoltzTraP2 26.3.1", "known_error": "We have no test on magnets or on bands as narrow as its electrons', whose masses depend strongly on the functional, and whose real carriers often hop as small polarons."}, "notes": ["A carrier's mass is the harmonic mean over directions.", "The distance to the next band is the least at one k-point, among the states within 0.1 eV of the edge.", "The masses are averaged over magnetic domains.", "The moments are held in their order, which a real crystal may have lost at 300 K. Another order, even of nearly the same energy, can halve or double a heavy mass.", "Values are capped at 50 mₑ. A heavier mass is only rough, and the interpolation's noise can make it far too light.", "In reality an actinide's 5f bands are much changed by spin–orbit coupling and by correlation, which are left out, so the figures for any edge that is made of them are only a rough guide.", "The remaining notes are on the crystal's structure and ground state.", "A partly filled 5f shell has several states in r²SCAN, and a calculation can end in one that is up to 0.1 eV per atom above the lowest, with another gap and another ranking of the magnetic orders.", "With moments on an open 5f shell, the gap in r²SCAN+rVV10 was typically one to two thirds of HSE06's in our tests, both without spin–orbit coupling, which may narrow them.", "r²SCAN+rVV10 can choose the wrong magnetic order, or give one to a crystal that really has none."], "caution": "Some of these results are doubtful; see the notes after them.", "values": {"electron_mass_mₑ": 13, "electron_masses_by_direction_mₑ": {"along a": 7.7, "along b": 12, "normal to the ab plane": "over 50"}, "electron_density_of_states_mass_mₑ": 12, "effective_density_of_conduction_states_at_300_K_per_cm3": 1e+21, "distance_to_the_next_conduction_band_of_its_spin_eV": 0.0, "hole_mass_mₑ": 1.3, "hole_masses_by_direction_mₑ": {"along b": 0.64, "along a": 1.6, "normal to the ab plane": 6.2}, "hole_density_of_states_mass_mₑ": 1.3, "effective_density_of_valence_states_at_300_K_per_cm3": 3.8e+19, "distance_to_the_next_valence_band_of_its_spin_eV": 0.04}, "structure": {"cell": {"a": 7.666, "b": 13.359, "c": 7.834, "beta": 109.24}, "sites": [["Na", "2a", 0, 0, 0], ["Na", "4g", 0, 0.3354, 0], ["Y", "4h", 0, 0.1668, 0.5], ["Pu", "2d", 0, 0.5, 0.5], ["Te", "4i", 0.2408, 0, 0.7368], ["Te", "8j", 0.2481, 0.3305, 0.737]], "relaxed_in": "r²SCAN+rVV10", "starting_structure": "a calculated one from the Alexandria database"}, "ground_state": {"method": "r²SCAN+rVV10", "program": "dft", "energy_above_hull_meV_per_atom": 0, "magnetic_order": "antiferromagnetic"}, "notes_on_the_results": {"notes": ["Electrons: 7.66 mₑ along a, 12.3 along b and 66 normal to the ab plane, with a harmonic mean of 13.2. Their density-of-states mass, with all bands and valleys, is 11.7 mₑ. At the edge's own wavevector, the next band of its spin lies 0.08 eV higher. Among the states within 0.1 eV of the edge, that vertical distance falls to zero.", "The gap of these bands, 0.83 eV, is well under HSE06's, 1.82, so their edges may be other states than the real ones, or have other shapes.", "The magnetic cell is twice as large as the crystal's primitive cell. That folds the bands, so the next band can be the same one, brought from another wavevector.", "The remaining notes are on the crystal's structure and ground state.", "The ground state's moments on plutonium are the spins alone, without the orbital moments that spin–orbit coupling brings. The real moments on plutonium, and their order, may be quite different, or they may vanish."]}, "run_times": {"this_property": ["r²SCAN+rVV10 single point with band energies, 7 runs (24 atoms, 90 k-points, spin-polarised): from 14 min (bands at 260 k-points) to 37 min (bands at 157 k-points) on 32 vCPUs (Intel Xeon), summing to 2.6 h.", "BoltzTraP2, band interpolation and Boltzmann transport (24 atoms, 14 bands, 708 irreducible k-points): 28 s on 4 vCPUs (AMD EPYC).", "Together these used 83 vCPU-hours."]}}